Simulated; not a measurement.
{"formula": "SrLaMgTaO6", "space_group": "Pc", "property": "point defect", "of": {"defect": "Sr vacancy"}, "method": {"name": "r²SCAN supercell at one k-point, searched from several starting structures in PBEsol, corrected for its size, and set against HSE06's band edges", "program": "VASP 6.6.1, with our DFT code for the band edges and the permittivity, and pydefect 0.10.1 for the correction", "known_error": "This sort of defect wasn't checked systematically, but donors' levels deeper than 0.1 eV were 0.4 eV from measured ones on average, and anion vacancies' 0.6 eV, and localised holes were up to 0.8 eV too deep; formation energies were 0.5 eV off for Schottky and Frenkel pairs, nearly all in halides, and a like calculation of neutral oxygen vacancies was 0.8 eV off."}, "notes": ["Charges from +2 to −2 were calculated, in a supercell of 80 atoms whose images lie 11.3 Å apart. There, at one mean-value k-point, away from Γ, VASP relaxed 59 defect structures with PBEsol, and then, with r²SCAN, the best at each charge that the defect held. A relaxation stops, often at its first step in the second functional, once it is predicted to gain under 4 meV more in the first or 8 meV in the second, and that gain is counted. One that runs out of steps may have up to 50 meV left. The size correction (after Kumagai and Oba) uses a static permittivity of 23 to 25 by axis.", "At a charge of 0 or above, the vacancy's holes can bond the anions around it in many ways. So further starting structures brought those anions together, or moved one towards the empty site. The most promising new structures, if any, were also relaxed in r²SCAN, and count where it finds them clearly lower. A still lower one isn't ruled out. Much of the conduction-band bottom lies on La, whose 4f levels r²SCAN misplaces, so the defect's levels are less sure than usual.", "Each charge's spin was chosen at a k-point that splits degenerate levels, and in PBEsol unless another came close there, so a higher one may be the true one. Only the nearest neighbours are listed, so longer bonds may be left out. In such a compound of Ta, HSE06's gap may be too wide as well as too narrow, and the levels' depths err with it. The edges' error also passes into the formation energies of charged states, and of those with a shallow or localised carrier.", "The remaining notes are on the crystal's structure and ground state.", "In a wide-gap oxide of Ti, V, Nb, Ta, Mo or W, the gap in r²SCAN is typically 0 to 15% below the measured edge of absorption, by our tests."], "caution": "Some of these results are doubtful; see the notes after them.", "values": {"host_band_gap_eV": 5.8, "stable_charges": [2, -1, -2], "transition_levels": [{"charges": "+2/-1", "above_valence_band_eV": null, "below_conduction_band_eV": null}, {"charges": "-1/-2", "above_valence_band_eV": 1.46, "below_conduction_band_eV": 4.34, "kind": "hole localised at the defect"}], "formation_energy_with_fermi_level_at_valence_band_top_eV": {"+2": 2.1, "+1": 3.14, "0": 4.27, "-1": 4.78, "-2": 6.25}, "formation_energy_with_fermi_level_in_mid_gap_eV": 0.45, "growth_for_these_energies": {"favours_the_defect": "most", "chemical_potentials_from_elements_at_0_K_eV": {"Sr": -5.86}, "in_equilibrium_with": ["O₂ gas at 1000 K and 1 bar", "solid MgO from the Materials Project", "solid LaTaO₄ from the Materials Project"]}, "opposite_growth": {"chemical_potentials_from_elements_at_0_K_eV": {"Sr": -0.94}, "in_equilibrium_with": ["elemental Ta", "solid Sr₃MgTa₂O₉ from our own calculations", "solid MgO from the Materials Project", "solid La₂O₃ from the Materials Project"], "adds_to_formation_energy_eV": 4.92}, "unpaired_electrons": {"+2": 2, "-1": 1, "-2": 0}, "capture_of_a_carrier": {"charge_before": -1, "captures": "electron", "zero_phonon_line_eV": 4.34, "relaxation_energy_eV": 1.3, "mean_phonon_energy_meV": 50, "huang_rhys_factor": 26.2, "classical_barrier_to_nonradiative_capture_eV": 1.78, "emission_peak_if_radiative_eV": 3.04, "emission_width_at_300_K_eV": 0.69}}, "structure": {"cell": {"a": 5.629, "b": 5.666, "c": 9.751, "beta": 125.24}, "sites": [["Sr", "2a", 0, 0.2248, 0], ["La", "2a", 0.4856, 0.2854, 0.4982], ["Mg", "2a", 0.2448, 0.248, 0.7501], ["Ta", "2a", 0.7448, 0.247, 0.2497], ["O", "2a", 0.0004, 0.4804, 0.7882], ["O", "2a", 0.068, 0.0427, 0.2914], ["O", "2a", 0.4407, 0.4652, 0.2169], ["O", "2a", 0.5013, 0.0345, 0.7092], ["O", "2a", 0.5651, 0.2691, 0.0067], ["O", "2a", 0.9074, 0.2355, 0.4943]], "relaxed_in": "r²SCAN", "starting_structure": "a calculated one from the Materials Project"}, "ground_state": {"method": "r²SCAN", "program": "our DFT code", "energy_above_hull_meV_per_atom": 0, "magnetic_order": "none"}, "notes_on_the_results": {"notes": ["Aligned by the mean electrostatic potential, HSE06's valence-band top lies 0.75 eV below r²SCAN's, and its conduction-band bottom 0.41 eV above r²SCAN's, whose gap is 4.65 eV with the supercell's settings. These values leave out spin–orbit coupling, which narrows the ground state's gap by 0.04 eV. Unless it is said below, a deep level stays put while those edges move, so its depth changes by that edge's shift.", "The level (+2/−1) isn't settled, since if the localised hole comes out too deep, it comes out too near the valence band. The crossing (+2/−2) doesn't depend on that, and lies 1.04 eV above the valence-band top. At the level (−1/−2) the hole is localised on a single O (one with 2 La, 1 Mg, 1 Sr and 1 Ta neighbours). Its energy is taken from the orbital that it empties, in the distorted cell with that orbital filled, since r²SCAN would spread it out, and moves with the valence-band top from r²SCAN to HSE06.", "At a charge of −2, its 8 nearest O (at first 2.50 to 2.83 Å away) move about 0.1 Å outwards. At a charge of +2, with two unpaired electrons and 89% of the atoms' spin on two O, one O atom nearby moves 2.2 Å, into the empty site, and then has 1 O at 1.24 Å. At a charge of −1 the defect has the localised hole. 78% of its orbital is on one O, with 6% on another O nearby. The first O's bond to Ta, of 1.95 Å, lengthens by 0.22 Å, its bond to Mg, of 2.05 Å, lengthens by 0.03 Å, its 2 bonds to La, of 2.56 to 2.82 Å, change by between −0.02 and +0.14 Å, and its bond to Sr, of 3.11 Å, lengthens by 0.16 Å.", "At a charge of 0 it or the atoms near it can rearrange, but the best such structure that was found misses being stable by 0.38 eV where it comes nearest: one O atom nearby moves 1.5 Å, and then has 1 O at 1.51 Å.", "At a charge of −1 the defect can capture an electron from the conduction-band bottom, which frees 4.34 eV. The atoms then move, by 3.3 amu^½ Å in mass-weighted distance, and give 1.30 eV to phonons, so the emission peaks at 3.04 eV. Of that relaxation, 0.34 eV is the correction for the cell's size, mostly for the ions' polarisation beyond it. The motion and its forces are only those within the cell. By the forces that set off that motion, the phonons' mean energy is 50 meV, and so the Huang–Rhys factor is 26. That makes the band 0.60 eV wide at half its height in the cold, and 0.69 eV at 300 K. The two states' parabolas cross 1.8 eV up, which is the classical barrier to capture without light. Any error in HSE06's gap passes into these energies. Stiff modes rule the phonons' mean energy, so the Huang–Rhys factor is a lower bound. The electron is taken from its band's edge, though by this method it first traps itself in this crystal, by 0.68 eV, which would lower the zero-phonon line by as much. In our tests in GaN, this method's emission peaks were 0.15 to 0.9 eV too low.", "By this method a hole also traps itself in the perfect crystal, by 0.72 eV, so no more than the rest of its depth binds it to the defect.", "These numbers aren't settled, and are only for information. Counted from the valence-band top, the runs put the level (+2/−1) at 0.90 eV.", "O₂ is taken as no richer than at 1000 K and 1 bar, and all else is at 0 K. With the Fermi level less than 2.68 eV below the conduction-band bottom its energy is below zero, so it would form until it had pushed the Fermi level back."]}, "run_times": {"this_property": ["Our DFT code, r²SCAN single point (20 atoms, 36 k-points): 13 s on 4 vCPUs (Intel Xeon).", "Our DFT code, HSE06 single point with band energies (20 atoms, 24 k-points, bands at 2 k-points): 91 s on 16 vCPUs (AMD EPYC).", "Our DFT code, r²SCAN single point with band energies (20 atoms, 80 k-points, bands at 4 k-points): 25 s on 4 vCPUs (Intel Xeon).", "Our DFT code, r²SCAN DFPT Γ-point phonons, permittivity and Born charges with their ground state (20 atoms, 36 k-points, further k-points of its own for the field's response): 65 s on 16 vCPUs (AMD EPYC).", "pydefect, finite-size charge corrections, 49 runs: 2 to 4 s each on 4 vCPUs, summing to 1.9 min.", "Its runs, timed or not, include those on the perfect crystal, and any on an element, but not those behind its hull of competing phases."]}}